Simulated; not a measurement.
{"formula": "RaSn3Br8", "space_group": "R-3m", "property": "refractive index and optical absorption", "method": {"name": "r²SCAN+rVV10 by independent particles, moved to HSE06's gap, without excitons, local fields, phonons or spin–orbit coupling", "program": "dft", "known_error": "In our tests on 54 crystals with direct gaps over 1.2 eV, it missed the refractive index measured below the gap by 3% on average, while Abbe numbers were about a quarter too high, and absorption near the edge was often only half the measured."}, "notes": ["Local fields would lower the index and the absorption most for light polarised perpendicular to its layers. In our tests on four layered semiconductors, that index less the one within the layers was 0.2 to 0.6 too high, so a large birefringence may be half the real one, and a small one many times too small or of the wrong sign.", "The onsets share the error of HSE06's gap. In our tests on 31 oxides and halides of Zn, Cd, Ga, In, Ge, Sn or Sb, HSE06's gap was nearly always narrower than the measured one, by 0.55 eV on average.", "Coordinates of k are in the reciprocal axes of the conventional cell.", "The remaining notes are on the crystal's structure and ground state.", "Nearly all the compounds of Ra from which the hull is built are copies of like elements' compounds, so a missing competing phase is likelier than usual.", "The gap of a halide in r²SCAN+rVV10 is typically 25 to 35% too narrow, by our tests."], "caution": "Some of these results are doubtful; see the notes after them.", "values": {"refractive_index_at_long_wavelengths": 2.17, "electronic_permittivity": 4.7, "refractive_index_at_589_nm": 2.29, "refractive_index_at_589_nm_by_polarisation": {"across c": 2.34, "along c": 2.19}, "birefringence_at_long_wavelengths": 0.129, "birefringence_at_589_nm": 0.141, "abbe_number": 12, "onset_of_direct_absorption_at_1_per_μm_eV": 3.2, "onset_above_band_gap_eV": 0.54, "onset_of_direct_absorption_at_10_per_μm_eV": 3.57, "direct_absorption_at_589_nm_per_μm": 0, "efficiency_of_an_ideal_solar_cell_0.5_μm_thick_by_direct_absorption_percent": 2.7}, "structure": {"cell": {"a": 9.325, "c": 16.997}, "sites": [["Ra", "3a", 0, 0, 0], ["Sn", "9e", 0.5, 0, 0], ["Br", "6c", 0, 0, 0.24], ["Br", "18h", 0.1525, 0.8475, 0.5803]], "relaxed_in": "r²SCAN+rVV10", "starting_structure": "a guess, made by putting other elements into another crystal's structure, with its cell estimated from like compounds, by learned potentials and a fit to DFT's volumes"}, "ground_state": {"method": "r²SCAN+rVV10", "program": "dft", "energy_above_hull_meV_per_atom": 90, "magnetic_order": "none"}, "notes_on_the_results": {"notes": ["Every transition is moved up by 0.52 eV, which makes the least direct gap 2.97 eV, as in HSE06. The band gap in HSE06 is 2.66 eV, and without phonons nothing is absorbed between the two.", "The transition across r²SCAN+rVV10's least direct gap, at the zone-boundary point k = (0, 0, 1.5), is weak: its Kane energy 2|p|²/m is 0.13 eV, as a mean over polarisations (0.19 across c and 0.00 along c). That is summed over the 2 transitions within about 0.03 eV of the lowest. The first transition at that point whose mean Kane energy is 1 eV or more lies 0.94 eV higher.", "The polarisations' onsets lie close together: their spread, from where one reaches 1 per μm to where all do, is 0.02 eV.", "Up to 10 eV, the mean ε₂, smoothed by 0.1 eV, has a peak of 10 at 5.2 eV.", "Sunlight (AM1.5G) offers 4.4 mA/cm² above the band gap of 2.66 eV, of which a film 500 nm thick on a mirror, with no reflection at its front, absorbs 1.2 by direct transitions. With only the radiative loss of a perfect absorber with that gap, a film's efficiency would be 2.7%. With so indirect a gap a real film also absorbs with a phonon's help, as silicon does, and could be far more efficient.", "Spin–orbit coupling, which is left out, narrows the least direct gap by 0.07 eV, and may move the onsets by as much."]}, "run_times": {"this_property": ["HSE06 single point with band energies (12 atoms, 3×3×3 k-mesh, bands at 4 k-points): 29 s on 32 vCPUs (Intel Xeon).", "r²SCAN+rVV10 single point with independent-particle optics, 2 runs (12 atoms, 50 k-points): 43 s (1 k-point for the optics, 30 empty bands) and 4.9 min (78 empty bands, k·p interpolation between the k-points) on 4 vCPUs (Intel Xeon).", "Together these used 38 vCPU-minutes."]}}